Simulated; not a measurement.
{"formula": "RbNa5Be8O11", "space_group": "P-1", "property": "band gap", "method": {"name": "HSE06, without phonons or spin–orbit coupling, but for the values that name the coupling", "program": "dft", "known_error": "In our tests on four oxides of alkali or alkaline-earth metals to which it gave over 4 eV, HSE06 was 1.0 to 1.7 eV narrower than the measured band gap."}, "notes": ["Whether the gap is direct is left open, since the calculated cell is nearly 2 copies of a smaller one, whose bands it folds together.", "In hindsight, the tests on four oxides probably overstate HSE06's error by about a fifth, since for Li₂O and CaO they set its indirect gap against a measured one that is probably direct. With its direct gaps for those two, HSE06 is about 0.8 to 1.35 eV too narrow."], "values": {"band_gap_eV": 5.54, "gap_type": null, "least_direct_gap_eV": null, "band_gap_with_spin_orbit_eV": 5.54}, "structure": {"cell": {"a": 6.422, "b": 9.436, "c": 10.577, "alpha": 64.39, "beta": 89.39, "gamma": 70.19}, "sites": [["Rb", "2i", 0.2474, 0.265, 0.438], ["Na", "2i", 0.0899, 0.8636, 0.644], ["Na", "2i", 0.1283, 0.3601, 0.1278], ["Na", "2i", 0.2467, 0.0551, 0.0178], ["Na", "2i", 0.2512, 0.5552, 0.5273], ["Na", "2i", 0.262, 0.7663, 0.9619], ["Be", "2i", 0.0393, 0.1569, 0.7159], ["Be", "2i", 0.095, 0.6556, 0.2014], ["Be", "2i", 0.2155, 0.3914, 0.8532], ["Be", "2i", 0.2759, 0.8876, 0.3496], ["Be", "2i", 0.3331, 0.2182, 0.7409], ["Be", "2i", 0.3865, 0.7146, 0.2276], ["Be", "2i", 0.4455, 0.5882, 0.7746], ["Be", "2i", 0.4942, 0.9073, 0.7544], ["O", "2i", 0.0168, 0.3524, 0.9276], ["O", "2i", 0.0689, 0.8556, 0.4135], ["O", "2i", 0.0705, 0.3473, 0.678], ["O", "2i", 0.1249, 0.8419, 0.1644], ["O", "2i", 0.2132, 0.5732, 0.7811], ["O", "2i", 0.2875, 0.065, 0.2884], ["O", "2i", 0.304, 0.0403, 0.78], ["O", "2i", 0.3621, 0.5392, 0.2558], ["O", "2i", 0.4341, 0.2353, 0.8762], ["O", "2i", 0.4687, 0.7415, 0.7812], ["O", "2i", 0.4842, 0.7315, 0.3614]], "relaxed_in": "r²SCAN", "starting_structure": "a measured one from the Crystallography Open Database"}, "ground_state": {"method": "r²SCAN", "program": "dft", "energy_above_hull_meV_per_atom": 0, "band_gap_eV": 4.5, "magnetic_order": "none"}, "notes_on_the_results": {"notes": ["Spin–orbit coupling doesn't change the gap in r²SCAN on this structure, and so is taken not to change HSE06's."]}, "run_times": {"this_property": ["HSE06 single point with band energies (50 atoms, 12 k-points, bands at 7 k-points): 36 s on 16 vCPUs (AMD EPYC).", "r²SCAN+SOC single point with band energies (50 atoms, 24 k-points, with a search for the band edges over many further k-points): 36 s on 16 vCPUs (AMD EPYC).", "Together these used 19 vCPU-minutes.", "Of these, the runs added for a study of the band edges with spin–orbit coupling (methods run: r²SCAN+SOC) used 9.6 vCPU-minutes.", "A calculation may also rest on runs that weren't added for it."]}}